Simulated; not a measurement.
{"formula": "LuMnPO", "space_group": "Pmc2_1", "property": "band gap", "method": {"name": "HSE06, without phonons or spin–orbit coupling", "program": "dft", "known_error": "In our tests on 44 magnetic insulators of 3d metals, HSE06 missed the measured gap, mostly an edge of absorption, by 0.7 eV on average, and was usually too wide."}, "notes": ["Whether the gap is direct is judged in the zone of the magnetic cell, which is twice as large as the crystal's primitive cell and folds its bands.", "HSE06 can hold up moments and open a false gap in a compound that is really a metal, as many with one d electron or a mixed valence are.", "The remaining notes are on the crystal's structure and ground state.", "r²SCAN can choose the wrong magnetic order, or give one to a crystal that really has none."], "structure": {"cell": {"a": 3.759, "b": 5.84, "c": 6.36}, "sites": [["Lu", "2a", 0, 0.0462, 0], ["Mn", "2b", 0.5, 0.3847, 0.3536], ["P", "2b", 0.5, 0.2201, 0.7265], ["O", "2a", 0, 0.2531, 0.2811]], "relaxed_in": "r²SCAN", "starting_structure": "a calculated one from the Open Quantum Materials Database"}, "values": {"band_gap_eV": 0.38, "gap_type": "indirect", "least_direct_gap_eV": 0.43}, "ground_state": {"method": "r²SCAN", "program": "dft", "energy_above_hull_meV_per_atom": 299, "band_gap_eV": 0.1, "magnetic_order": "antiferromagnetic"}, "notes_on_the_results": {"notes": ["The remaining notes are on the crystal's structure and ground state.", "The crystal lies 299 meV per atom above another structure of this formula, one from OQMD in space group P4/nmm."]}, "run_times": {"this_property": ["HSE06 single point with band energies, 3 runs (16 atoms, 36 k-points, spin-polarised): from 59 s (bands at 1 k-point) to 78 s (bands at 5 k-points) on 16 vCPUs (Intel Xeon), summing to 3.4 min.", "PBEsol+U single point, 2 runs (16 atoms, 3×3×3 k-mesh, spin-polarised): 14 to 20 s each on 4 vCPUs (Intel Xeon).", "PBEsol+U search for the lowest filling of the orbitals (16 atoms, 3×3×3 k-mesh, spin-polarised, light settings): 22 s on 4 vCPUs (Intel Xeon).", "Together these used 58 vCPU-minutes."]}}